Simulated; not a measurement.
{"formula": "Hg2CdTe2S", "space_group": "Cmc2_1", "property": "Bader charges", "method": {"name": "r²SCAN+rVV10, with Bader's analysis of the density", "program": "our DFT code", "known_error": "In our tests on over 100 crystals, our DFT code's and VASP's mean charges of an element differed by 0.01 e in the median, and by about 0.3 e at most, in perchlorates, where our DFT code's match a calculation with all the electrons."}, "notes": ["A Bader charge is not an oxidation state: in a salt it's usually smaller, and in an alloy it also counts how the atoms share the space.", "Our own script averages the atoms' charges, and gives any maximum of the density on a bond between two like atoms of a non-metal or metalloid to those atoms.", "The values leave out spin–orbit coupling.", "The remaining notes are on the crystal's structure and ground state.", "The ground state's two gaps alone don't show whether spin–orbit coupling has inverted the bands.", "With spin–orbit coupling a gap in r²SCAN+rVV10 is usually too narrow, unless the bands are inverted, so it needn't be nearer the real one than the gap without."], "caution": "The crystal's structure or ground state is in some doubt; see the notes after the results.", "structure": {"cell": {"a": 13.361, "b": 7.68, "c": 7.307}, "sites": [["Hg", "8b", 0.1575, 0.1805, 0], ["Cd", "4a", 0, 0.3595, 0.4562], ["Te", "8b", 0.1608, 0.1709, 0.6125], ["S", "4a", 0, 0.3436, 0.1097]], "relaxed_in": "r²SCAN+rVV10", "starting_structure": "a calculated one from the Alexandria database"}, "values": {"mean_charges_e": {"Hg": 0.28, "Cd": 0.78, "Te": -0.29, "S": -0.76}, "mean_basin_volumes_Å3": {"Hg": 28.3, "Cd": 22.8, "Te": 39.7, "S": 28.6}}, "ground_state": {"method": "r²SCAN+rVV10", "program": "our DFT code", "energy_above_hull_meV_per_atom": 56, "magnetic_order": "none"}, "notes_on_the_results": {"notes": ["The remaining notes are on the crystal's structure and ground state.", "In r²SCAN+rVV10, a gap as narrow as this crystal's is often half the real one, or less."]}, "run_times": {"this_property": ["Our DFT code, r²SCAN+rVV10 single point with Bader charges (12 atoms, 5×5×5 k-mesh): 44 s on 4 vCPUs (AMD EPYC)."]}}